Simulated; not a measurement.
{"formula": "Cu2CdSnTe4", "space_group": "I-42m", "property": "Seebeck coefficient against doping and temperature", "of": {"carriers": "electrons"}, "method": {"name": "Boltzmann equation at a constant relaxation time, on r²SCAN's bands with spin–orbit coupling and without rVV10", "program": "The DFT code and BoltzTraP2 26.3.1", "known_error": "In our tests on six undoped semimetals at 300 K, it had the wrong sign in four, and missed the measured coefficients by 9 to 177 μV/K. In our tests on 18 doped crystals with gaps under 1 eV in r²SCAN, it missed 76 measured coefficients by 24 μV/K in the median, and nine in ten by under 100."}, "notes": ["The undoped values hang on the gap, and the coefficient above all on the assumption that electrons and holes have the same relaxation time.", "Each mass is that of one parabolic band with as many electrons and the same conductivity or Seebeck coefficient. Those are of the electrons alone, and count the undoped crystal's own among them.", "The values without an axis are for grains of all orientations side by side.", "While one sign of carrier conducts, the coefficient depends on how the relaxation time changes with energy, and not on its length. The second set of values has scattering in proportion to the density of states, which in doped crystals missed measurements by more, nearly always falling short, and sometimes had the wrong sign.", "The highest power factor is sought among the dopings of 10¹⁷ to 10²¹ per cm³ that give the coefficient the carriers' own sign, and leave the Fermi level within 0.5 eV of the gap.", "Doping only moves the Fermi level in the static crystal's bands, which is crude at 10²¹ per cm³. Phonon drag and polarons are left out, and whether the crystal can be so doped or so heated isn't calculated.", "The remaining notes are on the crystal's structure and ground state.", "r²SCAN+rVV10 puts Cu's and Ag's filled d levels too high, so such a compound's gap is typically 0.6 to 1.1 eV too narrow, and can close.", "With spin–orbit coupling a gap in r²SCAN+rVV10 is usually too narrow, so it needn't be nearer the real one than the gap without."], "caution": "Some of these results are doubtful; see the notes after them.", "values": {"net_doping_per_cm3": [1e+18, 1e+19, 1e+20, 1e+21], "seebeck_coefficient_microvolt_per_K": {"300 K": [-117, -155, -56, null], "600 K": [-67, -112, -104, -42], "900 K": [-44, -65, -127, -58]}, "seebeck_coefficient_with_scattering_by_density_of_states_microvolt_per_K": {"300 K": [-98, -79, -17, null], "600 K": [-89, -92, -39, 54], "900 K": [-74, -76, -55, 51]}, "seebeck_coefficient_by_axis_microvolt_per_K": {"a": {"300 K": [-126, -157, -57, null], "600 K": [-79, -121, -108, -50], "900 K": [-59, -79, -135, -67]}, "c": {"300 K": [-98, -149, -53, null], "600 K": [-43, -92, -96, -8], "900 K": [-13, -35, -106, -23]}}, "conductivity_over_relaxation_time_1e18_per_ohm_m_s": {"300 K": [0.53, 1.4, 10, null], "600 K": [2.1, 2.5, 9.4, 37], "900 K": [4.5, 4.6, 8.8, 35]}, "conductivity_over_relaxation_time_by_axis_1e18_per_ohm_m_s": {"a": {"300 K": [0.53, 1.4, 11, null], "600 K": [2.2, 2.5, 10, 45], "900 K": [4.6, 4.8, 9.4, 42]}, "c": {"300 K": [0.52, 1.3, 9.1, null], "600 K": [2.1, 2.3, 8.3, 21], "900 K": [4.2, 4.3, 7.5, 20]}}, "undoped_seebeck_coefficient_microvolt_per_K": {"300 K": -84, "600 K": -61, "900 K": -42}, "undoped_seebeck_coefficient_with_scattering_by_density_of_states_microvolt_per_K": {"300 K": -98, "600 K": -89, "900 K": -74}, "undoped_seebeck_coefficient_by_axis_microvolt_per_K": {"a": {"300 K": -95, "600 K": -73, "900 K": -56}, "c": {"300 K": -62, "600 K": -36, "900 K": -11}}, "undoped_conductivity_over_relaxation_time_1e18_per_ohm_m_s": {"300 K": 0.48, "600 K": 2.1, "900 K": 4.4}, "undoped_conductivity_over_relaxation_time_by_axis_1e18_per_ohm_m_s": {"a": {"300 K": 0.48, "600 K": 2.1, "900 K": 4.6}, "c": {"300 K": 0.49, "600 K": 2.1, "900 K": 4.2}}, "undoped_carriers_of_each_sign_per_cm3": {"300 K": 2.5e+18, "600 K": 1.3e+19, "900 K": 3.2e+19}, "fermi_level_above_the_conduction_band_bottom_eV": {"300 K": [0.0, 0.05, 0.2, null], "600 K": [0.01, 0.04, 0.18, 0.5], "900 K": [0.02, 0.04, 0.15, 0.47]}, "conductivity_mass_in_electron_masses": {"300 K": [0.21, 0.21, 0.28, null], "600 K": [0.25, 0.25, 0.3, 0.76], "900 K": [0.31, 0.31, 0.36, 0.82]}, "seebeck_mass_in_electron_masses": {"300 K": [0.33, 0.34, 0.41, null], "600 K": [0.37, 0.38, 0.42, 0.71], "900 K": [0.42, 0.42, 0.45, 0.66]}, "highest_power_factor_over_relaxation_time_1e10_W_per_m_K2_s": {"300 K": 3.8, "600 K": 10, "900 K": 16}, "doping_at_that_power_factor_per_cm3": {"300 K": 3e+19, "600 K": 9e+19, "900 K": 2e+20}, "seebeck_coefficient_at_that_power_factor_microvolt_per_K": {"300 K": -111, "600 K": -109, "900 K": -106}, "gap_of_these_bands_eV": 0.03}, "structure": {"cell": {"a": 6.218, "c": 12.3}, "sites": [["Cu", "4d", 0, 0.5, 0.25], ["Cd", "2a", 0, 0, 0], ["Sn", "2b", 0, 0, 0.5], ["Te", "8i", 0.2479, 0.2479, 0.358]], "relaxed_in": "r²SCAN+rVV10", "starting_structure": "a calculated one from the Materials Project"}, "ground_state": {"method": "r²SCAN+rVV10", "program": "dft", "energy_above_hull_meV_per_atom": 12, "magnetic_order": "none"}, "notes_on_the_results": {"notes": ["The undoped crystal's own electrons and holes change the coefficient by 10 μV/K or more up to 10¹⁹ per cm³ at 300 K, up to 10¹⁹ at 600 K and up to 10²⁰ at 900 K, and the second set's often at heavier doping and lower temperature too. Those values hang on the gap, and on giving electrons and holes the same relaxation time. r²SCAN usually makes a gap too narrow. HSE06 gives these bands a gap of 0.51 eV.", "The bands have a gap of 0.03 eV, against a gap of 0.21 eV without spin–orbit coupling. A narrow gap or an overlap can change much with the method, and these results with it.", "Within 0.3 eV of their bottom, the conduction bands have minima at Γ (one valley) and at the zone-boundary point k = (0.5, 0.5, 0) (2 valleys, 0.01 eV higher). Here k is in the reciprocal axes of the conventional cell. Valleys with a barrier of under 15 meV between them count as one. Where two bands cross, the interpolation can make the crossing look like a valley.", "The sums count the calculated bands' states within 1.2 eV of the band edges, with BoltzTraP2's limit on the Fermi function's argument (fd._FD_XMAX) set to 60. For the second set, our script finds the mean squared velocity at each energy in bins of 0.005 meV, on up to eight randomly shifted k-meshes.", "BoltzTraP2 interpolated the bands from 154 k-points that symmetry leaves distinct, and misses further points near the edges by about 2 meV. As a check, the sums were repeated with those further points in the interpolation, and on a coarser mesh of the interpolated bands, each time with other random shifts. That changes the given tables of Seebeck coefficients and conductivities by 10% or less, with a coefficient's size taken as at least 86 μV/K and at most 500.", "A null Seebeck coefficient at one doping is where the Fermi level would lie over 0.5 eV beyond the gap, which wasn't calculated."]}, "run_times": {"this_property": ["r²SCAN single point, 2 runs (8 atoms): 7 s (36 k-points) and 15 s (144 k-points) on 4 vCPUs (AMD EPYC).", "r²SCAN single point with band energies, 3 runs (8 atoms, 5×5×5 k-mesh): from 12 s (bands at 7 k-points) to 30 s (bands at 61 k-points) on 4 vCPUs (AMD EPYC), summing to 54 s.", "r²SCAN+SOC single point with band energies, 4 runs (8 atoms, 75 k-points): from 24 s (bands at 22 k-points) to 56 s (bands at 70 k-points) on 16 vCPUs (AMD EPYC), summing to 2.7 min.", "BoltzTraP2, band interpolation and Boltzmann transport, 3 runs (8 atoms, 8 bands): from 17 s (190 irreducible k-points) to 44 s (154 irreducible k-points) on 4 vCPUs (Intel Xeon), summing to 83 s.", "BoltzTraP2, band interpolation and search for valleys (8 atoms, 8 bands, 154 irreducible k-points): 10 s on 4 vCPUs (AMD EPYC).", "Together these used 54 vCPU-minutes."]}}